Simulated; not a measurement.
{"material": "amorphous Al₆₁Hf₃₀Zr₉ oxide", "family": "amorphous high-κ oxides", "design": {"base": "Al", "second": "Zr", "second_percent": 9, "third": "Hf", "third_percent": 30, "fourth": null, "fourth_percent": 0, "nitrogen": 0}, "nominal_atomic_percent": {"Al": 22.63, "Hf": 11.13, "O": 62.89, "Zr": 3.34}, "method": "One cell of this glass, which learned potentials quenched from the melt and DFT then relaxed. One cell's values scatter about the glass's. Springs kept the hot anions from pairing. So fast a quench leaves more disorder than a real glass has, and the composition may really crystallise or unmix. VASP then calculated the cells in r²SCAN+rVV10 at one k-point, without spin. A cell counts as relaxed if no force is over 0.15 eV/Å. A learned potential proposes how the ions follow a strain or a field, and directions in which it slides are pinned. That can leave one cell's modulus a fifth too high. The moduli are Voigt's averages, an upper bound. Neighbours are counted within 1.32 times the cation's usual distance to its three nearest anions, and their means are over the cations. The mean bond length averages each kind of bond's median. The formation energy is from the elements' crystals and molecules, whose runs had their own cutoff and k-meshes, with no correction. The electrons' responses are plain r²SCAN's. The spectrum is of independent electrons on a finer mesh, with the empty bands raised by HSE06's shift. Tauc's line is fitted where α is 30,000 to 200,000 per cm, and no gap is given where it ends well below the cells' lowest transitions. The index is at 633 nm, from ε∞ in a finite field, with that spectrum's dispersion.", "check_against_measurements": {"summary": "Against measurements on dense films and bulk glasses of oxides and oxynitrides, this method's mean error, and its root-mean-square error in a change, were: density 1% low and 5% (45 cases); Young's modulus 18% low and 21% (29 cases); index 1% high and 3% (34 cases); dielectric constant κ 3% low and 37% (76 cases); Tauc gap 13% low and 23% (31 cases, and 1 with no value). Over amorphous materials of all sorts, they were 1% high and 2% for 50 bond lengths, and 1% high and 13% for 53 coordination numbers. No formation energy or thermal conductivity was compared.", "properties": {"density": {"bar": "met", "least_change_taken_as_resolved": "12%"}, "Young's modulus": {"bar": "missed, with an error in a change of 21% (23% among films), against a bar of 11% and 64% for predicting no change", "least_change_taken_as_resolved": "26%"}, "refractive index": {"bar": "missed, with an error in a change of 4.1% among films, against a bar of 3.5% and 19% for predicting no change", "least_change_taken_as_resolved": "7%"}, "dielectric constant κ": {"bar": "missed, with an error in a change of 37% (45% among films), against a bar of 15% and 90% for predicting no change", "least_change_taken_as_resolved": "57%"}, "Tauc gap": {"bar": "missed, with an error in a change of 23%, against a bar of 9% and 39% for predicting no change", "least_change_taken_as_resolved": "26%"}, "mean bond length": {"bar": "missed, with an error in a change of 2.7% among films, against a bar of 2% and 22% for predicting no change", "least_change_taken_as_resolved": "4%"}, "mean coordination number": {"bar": "missed, with an error in a change of 13% (15% among films), against a bar of 10% and 69% for predicting no change", "least_change_taken_as_resolved": "17%"}}}, "atoms_in_the_cell": {"Al": 24, "Hf": 11, "O": 64, "Zr": 3}, "density_g_per_cm3": 5.508, "youngs_modulus_gpa": 133.194, "mean_coordination": 5.289, "mean_bond_length_angstrom": 1.951, "formation_energy_ev_per_atom": -3.393, "static_dielectric_constant": 13.491, "refractive_index": 1.856, "tauc_gap_ev": 5.754, "bulk_modulus_gpa": 117.189, "shear_modulus_gpa": 50.815, "electronic_dielectric_constant": 3.371, "hse06_gap_between_levels_at_gamma_ev": 5.554, "failures": [], "structure_from_the_learned_potential": {"cubic_cell_side_angstrom": 10.577, "positions_angstrom": {"Al": [[0.982, 8.855, 1.707], [1.945, 8.911, 6.728], [2.973, 4.7, 8.942], [7.544, 8.052, 4.578], [5.833, 0.837, 2.327], [9.623, 10.187, 6.056], [3.79, 0.097, 8.663], [6.098, 0.707, 9.996], [9.249, 10.5, 3.148], [4.769, 5.964, 0.574], [7.415, 6.004, 2.761], [10.488, 2.6, 4.459], [9.84, 6.469, 0.51], [2.642, 3.924, 3.721], [2.907, 6.505, 4.576], [1.288, 6.506, 7.049], [9.409, 9.876, 10.373], [5.711, 3.863, 9.509], [3.945, 7.917, 2.176], [3.113, 7.826, 9.051], [1.608, 5.665, 1.862], [8.245, 2.661, 2.165], [5.793, 3.893, 2.618], [1.375, 0.136, 9.824]], "Hf": [[4.721, 3.738, 5.869], [7.074, 9.668, 7.65], [5.804, 6.373, 7.814], [7.204, 8.444, 1.004], [7.301, 1.103, 5.122], [10.443, 4.086, 7.404], [3.398, 2.514, 0.626], [4.723, 9.526, 5.267], [8.958, 7.148, 8.253], [0.311, 3.054, 0.625], [7.889, 4.677, 5.664]], "O": [[4.004, 1.217, 2.164], [5.848, 5.378, 5.969], [2.696, 9.186, 2.087], [5.742, 0.073, 3.929], [0.584, 7.195, 1.573], [8.358, 0.673, 6.903], [0.419, 10.089, 2.894], [1.806, 4.991, 7.687], [0.779, 10.088, 6.267], [6.672, 2.396, 9.39], [10.22, 0.566, 9.36], [1.972, 7.459, 5.707], [2.178, 0.922, 8.406], [2.187, 3.535, 9.969], [5.471, 10.154, 8.749], [7.772, 5.866, 7.311], [1.633, 1.291, 0.745], [9.986, 5.946, 9.412], [1.539, 7.885, 8.133], [1.748, 5.558, 3.613], [7.578, 4.149, 3.121], [6.116, 5.59, 9.708], [1.75, 2.348, 4.194], [4.648, 4.071, 0.366], [4.063, 7.787, 4.005], [4.368, 1.385, 9.892], [6.667, 2.941, 5.409], [10.049, 2.633, 2.662], [10.213, 6.12, 6.801], [5.779, 5.568, 2.13], [2.997, 10.55, 4.625], [8.016, 6.358, 4.444], [3.195, 4.907, 5.338], [2.945, 9.47, 9.681], [9.705, 4.004, 5.182], [5.196, 7.775, 0.865], [8.519, 3.427, 7.445], [3.865, 2.103, 6.516], [6.386, 8.365, 5.88], [0.552, 9.44, 0.157], [8.28, 6.546, 1.354], [6.924, 8.018, 2.925], [9.06, 8.864, 7.182], [0.64, 2.504, 6.466], [7.818, 1.119, 3.066], [4.466, 3.533, 3.734], [3.422, 9.877, 6.925], [10.389, 3.161, 9.188], [6.308, 2.468, 1.744], [8.767, 9.781, 1.53], [2.244, 3.726, 1.964], [8.641, 9.458, 4.591], [8.903, 8.159, 10.172], [8.864, 2.51, 0.476], [6.151, 10.356, 0.97], [4.587, 4.283, 8.11], [9.632, 1.03, 4.752], [3.377, 6.225, 9.783], [4.208, 7.513, 7.679], [7.809, 0.025, 9.514], [6.957, 7.878, 8.576], [5.949, 0.219, 6.332], [0.136, 4.94, 1.098], [3.265, 6.355, 1.695]], "Zr": [[8.713, 1.991, 8.942], [2.263, 0.549, 2.913], [2.148, 1.223, 6.34]]}}, "structure_relaxed_by_dft": {"cubic_cell_side_angstrom": 10.563, "positions_angstrom": {"Al": [[0.98, 8.834, 1.718], [1.947, 8.907, 6.715], [2.973, 4.693, 8.915], [7.517, 8.044, 4.569], [5.822, 0.828, 2.327], [9.613, 10.183, 6.052], [3.788, 0.108, 8.654], [6.091, 0.699, 9.992], [9.231, 10.49, 3.14], [4.765, 5.965, 0.567], [7.406, 6.003, 2.753], [10.472, 2.596, 4.466], [9.826, 6.451, 0.491], [2.634, 3.924, 3.725], [2.906, 6.5, 4.562], [1.281, 6.499, 7.018], [9.408, 9.86, 10.363], [5.71, 3.851, 9.509], [3.947, 7.911, 2.167], [3.111, 7.82, 9.034], [1.598, 5.65, 1.859], [8.225, 2.657, 2.158], [5.769, 3.897, 2.56], [1.378, 0.141, 9.816]], "Hf": [[4.735, 3.722, 5.836], [7.07, 9.653, 7.646], [5.792, 6.37, 7.81], [7.2, 8.425, 0.975], [7.3, 1.088, 5.108], [10.428, 4.091, 7.421], [3.394, 2.513, 0.638], [4.712, 9.515, 5.273], [8.952, 7.138, 8.239], [0.302, 3.034, 0.631], [7.879, 4.681, 5.667]], "O": [[3.993, 1.201, 2.174], [5.832, 5.368, 5.973], [2.691, 9.174, 2.1], [5.734, 0.064, 3.926], [0.576, 7.178, 1.562], [8.351, 0.675, 6.905], [0.411, 10.06, 2.908], [1.805, 4.987, 7.663], [0.783, 10.089, 6.255], [6.661, 2.379, 9.375], [10.208, 0.557, 9.344], [1.973, 7.461, 5.69], [2.179, 0.943, 8.408], [2.199, 3.542, 9.961], [5.465, 10.142, 8.74], [7.747, 5.867, 7.309], [1.63, 1.298, 0.748], [9.978, 5.9, 9.376], [1.534, 7.868, 8.112], [1.736, 5.555, 3.61], [7.561, 4.145, 3.076], [6.108, 5.582, 9.707], [1.748, 2.347, 4.2], [4.666, 4.063, 0.405], [4.069, 7.775, 3.996], [4.369, 1.387, 9.886], [6.669, 2.933, 5.386], [10.035, 2.599, 2.661], [10.189, 6.113, 6.777], [5.767, 5.587, 2.126], [2.999, 10.537, 4.626], [7.996, 6.352, 4.438], [3.2, 4.898, 5.323], [2.933, 9.463, 9.662], [9.68, 4.001, 5.165], [5.185, 7.775, 0.846], [8.499, 3.437, 7.445], [3.875, 2.099, 6.518], [6.375, 8.334, 5.892], [0.559, 9.441, 0.178], [8.267, 6.528, 1.335], [6.919, 8.008, 2.906], [9.059, 8.855, 7.171], [0.62, 2.505, 6.46], [7.798, 1.115, 3.058], [4.463, 3.534, 3.706], [3.414, 9.884, 6.924], [10.381, 3.133, 9.178], [6.293, 2.446, 1.726], [8.753, 9.764, 1.528], [2.233, 3.718, 1.969], [8.601, 9.466, 4.592], [8.932, 8.133, 10.153], [8.842, 2.508, 0.474], [6.139, 10.332, 0.973], [4.585, 4.269, 8.109], [9.609, 1.031, 4.752], [3.39, 6.215, 9.754], [4.202, 7.53, 7.656], [7.802, 0.009, 9.515], [6.955, 7.867, 8.598], [5.949, 0.208, 6.326], [0.132, 4.925, 1.09], [3.254, 6.353, 1.684]], "Zr": [[8.695, 1.982, 8.922], [2.247, 0.557, 2.924], [2.147, 1.239, 6.346]]}}, "run_times": ["melt and quench on the learned potential PET-MAD-S 1.6 (with VASP's single points, to correct its pressure), 6 runs (97 to 102 atoms): 7,109 to 8,109 s each on 4 vCPUs (AMD EPYC).", "r²SCAN+rVV10 relaxation in VASP, 6 runs (97 to 102 atoms): 362 to 947 s each on 16 vCPUs (AMD EPYC, Intel Xeon).", "r²SCAN response to a field in VASP, 4 runs (97 to 102 atoms): 621 to 2,028 s each on 16 vCPUs (AMD EPYC, Intel Xeon).", "r²SCAN+rVV10 force constants in VASP, 4 runs (97 to 102 atoms): 512 to 631 s each on 16 vCPUs (AMD EPYC, Intel Xeon).", "r²SCAN+rVV10 elastic constants in VASP, 6 runs (97 to 102 atoms): 672 to 2,283 s each on 16 vCPUs (AMD EPYC, Intel Xeon).", "HSE06 levels in VASP, 4 runs (97 to 102 atoms): 154 to 239 s each on 16 vCPUs (AMD EPYC, Intel Xeon).", "r²SCAN optical spectrum in VASP, 4 runs (97 to 102 atoms): 417 to 863 s each on 16 vCPUs (AMD EPYC)."]}